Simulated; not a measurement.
{"formula": "TiFe2Ni", "space_group": "P4/mmm", "property": "relaxed structure and formation energy", "method": {"name": "r²SCAN", "program": "dft", "known_error": "On magnetic metals in our tests, it missed measured formation enthalpies by 0.08 eV per atom and volumes by 2% on average. Its competing phases and elements may have used any of our builds. Put on one zero, their energies agreed within 0.13 meV per atom in nine of ten, but about one magnetic run in fifty ended in another state."}, "notes": ["A learned potential took the relaxation's first steps, and DFT finished it. No distortion of lower symmetry was looked for, except any that an order of spins or orbitals brings, so the crystal may be unstable against one.", "The hull is built from a list of measured and predicted phases of these elements, in the same method. Most of those were relaxed by a learned potential and then loosely by DFT, which in a few left the potential's cell as it was.", "In our tests the cohesive energies of 22 transition metals missed by 0.4 eV per atom on average, and a compound carries its elements' errors in proportion.", "The states at the Fermi level are averaged over about 0.1 eV.", "The formation energy is relative to ω-Ti (lower in r²SCAN than its usual form), ferromagnetic bcc Fe and ferromagnetic fcc Ni.", "Our list of phases has no other structure of this formula, so none was compared.", "r²SCAN puts the magnetic metals Cr, Fe and Co too low in energy beside many of their compounds, so one that has been made can seem unstable, most of all where that element is among its competing phases. In our tests, the formation energies of CoSb, Co₂P, Zr₂Co, HfCo₂, FeGe, FeSi and Cr₃Si lay about 0.1 to 0.2 eV per atom above measured ones, but those of Pt's alloys with Cr or Fe (CrPt₃, FePt, FePt₃ and Fe₃Pt) lay about as far below.", "r²SCAN can give a metal moments that are too large, or that the real one lacks, and can choose the wrong order."], "values": {"formation_energy_eV_per_atom": -0.149, "energy_above_hull_meV_per_atom": 116, "cohesive_energy_eV_per_atom": 4.82, "band_gap_eV": 0.0, "states_at_fermi_level_per_eV_per_atom": 0.81, "unenhanced_sommerfeld_coefficient_mJ_per_K2_per_mol_of_atoms": 1.91, "density_g_per_cm3": 7.43, "volume_Å3_per_atom": 12.19, "magnetic_order": "ferrimagnetic", "kind_of_order_is_decided_in_this_method": true, "net_moment_μB_per_formula_unit": 3.81, "dimensions_of_bonding": 3, "is_polar": false, "nearest_neighbours_Å": {"Fe–Fe": 2.53, "Ti–Ni": 2.53}, "neighbours": {"Ti": "4 Ni at 2.53 Å and 8 Fe at 2.61 Å [cuboctahedron]", "Fe": "4 Fe at 2.53 Å, 4 Ti at 2.61 Å and 4 Ni at 2.61 Å [cuboctahedron]", "Ni": "4 Ti at 2.53 Å and 8 Fe at 2.61 Å [cuboctahedron]"}, "shortest_distances_of_other_pairs_Å": {"Ti–Ti": 3.58, "Ni–Ni": 3.58}, "lowest_mixture_of_other_formulas": [{"formula": "TiFe2", "space_group": "Fd-3m", "share_of_atoms": 0.511, "formation_energy_eV_per_atom": -0.218, "structure_is_by_analogy": true}, {"formula": "TiNi3", "space_group": "P6_3/mmc", "share_of_atoms": 0.319, "formation_energy_eV_per_atom": -0.465, "structure_is_from": "the Materials Project"}, {"formula": "Fe15Ni", "space_group": "Pm-3m", "share_of_atoms": 0.17, "formation_energy_eV_per_atom": -0.029, "structure_is_by_analogy": true}], "energy_above_that_mixture_meV_per_atom": 116}, "structure": {"cell": {"a": 3.577, "c": 3.811}, "sites": [["Ti", "1a", 0, 0, 0], ["Fe", "2e", 0, 0.5, 0.5], ["Ni", "1c", 0.5, 0.5, 0]], "relaxed_in": "r²SCAN", "before_relaxation": {"source": "a calculated one from the Alexandria database", "space_group": "P4/mmm", "cell": {"a": 3.596, "c": 3.771}, "sites": [["Ti", "1a", 0, 0, 0], ["Fe", "2e", 0, 0.5, 0.5], ["Ni", "1c", 0.5, 0.5, 0]]}}, "notes_on_the_results": {"notes": ["The TiFe₂ in the mixture lies 7 meV per atom below a measured form, which is in space group P6_3/mmc (COD 1539904)."]}, "run_times": {"relaxation_and_ground_state": ["The learned potential PET-OMat, first guess at the structure, which DFT may not use (4 atoms): 9 s on 4 vCPUs (Intel Xeon).", "r²SCAN single point, 2 runs (4 atoms, spin-polarised): 11 s (192 k-points) and 15 s (600 k-points, light settings) on 4 vCPUs (Intel Xeon).", "r²SCAN relaxation (4 atoms, 768 k-points, spin-polarised, 8 steps): 26 s on 4 vCPUs (Intel Xeon).", "r²SCAN relaxation, 4 runs (spin-polarised): from 10 s (8 atoms, 384 k-points, 7 steps) to 28 s (16 atoms, 256 k-points, 7 steps) on 16 vCPUs (AMD EPYC), summing to 74 s.", "r²SCAN single point, 15 runs: from 5 s (4 atoms, 600 k-points, light settings) to 49 s (8 atoms, 968 k-points, spin-polarised) on 4 vCPUs, summing to 4.1 min.", "r²SCAN single point (16 atoms, 484 k-points, spin-polarised): 22 s on 16 vCPUs (AMD EPYC).", "r²SCAN single point with band energies (4 atoms, 4,056 k-points, bands at 370 k-points, spin-polarised): 10 s on 16 vCPUs (AMD EPYC).", "Together these used 49 vCPU-minutes."]}}